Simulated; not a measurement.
{"formula": "Ca2Pd5Cu2Ge", "space_group": "P4/mbm", "property": "Bader charges", "method": {"name": "r²SCAN, with Bader's analysis of the density", "program": "our DFT code", "known_error": "In our tests on over 100 crystals, our DFT code's and VASP's mean charges of an element differed by 0.01 e in the median, and by about 0.3 e at most, in perchlorates, where our DFT code's match a calculation with all the electrons."}, "notes": ["Sites are numbered by element in the order of the structure's list, and are given only where an element's atoms differ by 0.05 e or more.", "A Bader charge is not an oxidation state: in a salt it's usually smaller, and in an alloy it also counts how the atoms share the space.", "Our own script averages the atoms' charges, and gives any maximum of the density on a bond between two like atoms of a non-metal or metalloid to those atoms.", "Electrons between the atoms, as in an electride, count as an atom's unless the density has a maximum there."], "structure": {"cell": {"a": 9.476, "c": 3.698}, "sites": [["Ca", "4g", 0.1732, 0.6732, 0], ["Pd", "2c", 0, 0.5, 0.5], ["Pd", "8j", 0.0638, 0.2007, 0.5], ["Cu", "4g", 0.373, 0.873, 0], ["Ge", "2a", 0, 0, 0]], "relaxed_in": "r²SCAN", "starting_structure": "a calculated one from the Alexandria database"}, "values": {"mean_charges_e": {"Ca": 1.38, "Pd": -0.55, "Cu": -0.08, "Ge": 0.12}, "charges_of_unlike_sites_e": {"Pd1": -0.61, "Pd2": -0.53}, "mean_basin_volumes_Å3": {"Ca": 12.5, "Pd": 19.6, "Cu": 12.8, "Ge": 17.2}}, "ground_state": {"method": "r²SCAN", "program": "our DFT code", "energy_above_hull_meV_per_atom": 67, "magnetic_order": "none"}, "run_times": {"this_property": ["Our DFT code, r²SCAN single point with Bader charges (20 atoms, 256 k-points): 34 s on 16 vCPUs (Intel Xeon)."]}}